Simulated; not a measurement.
{"formula": "Er4Rh7Sb6", "space_group": "Im-3m", "property": "phonon-limited electrical resistivity", "method": {"name": "Harmonic phonons and their coupling to the electrons by linear response in r²SCAN, without spin–orbit coupling, and then the Boltzmann equation, whose result our own script scales to the converged plasma energy", "program": "our DFT code", "known_error": "In our tests it gave 0.35 to 1.6 times the measured resistivities of 37 compounds, and typically 0.85 times, but no crystal in those tests has 4f moments."}, "notes": ["The mesh of phonons stands for a supercell 15 Å wide. The electrons' smearing of 0.4 eV, with which the phonons were calculated, can hide a weak charge-density wave. For the sums over the Fermi surface, the phonons and their coupling were interpolated onto a much denser mesh.", "The wire is a square one along an edge of the cubic cell, whose walls scatter every electron diffusely. Wires in other directions may differ: in our two tests on cubic metals, they gave up to 7% more in NiAl, and about twice as much in ReO₃.", "The mean free path isn't scaled to the converged plasma energy, and its convergence with the mesh for the Fermi surface wasn't checked. With an eighth of the points on the mesh for the Fermi surface, the resistivity comes out within 1%, and the wire's differs by under 1%. The full mesh's density of states is within 3% of the converged one. The phonons' own mesh wasn't refined.", "The 4f moments of Er, which would scatter the carriers too, are left out.", "In our tests on 20 superconductors, λ in r²SCAN was typically 1.5 times the value inferred from experiment.", "The remaining notes are on the crystal's structure and ground state.", "Er is calculated as trivalent, with its 4f electrons held in the core, so their moment and levels are left out. Its PAW file is pslibrary's, regenerated with an added f projector that was set by agreement with VASP.", "The ground state's values with spin–orbit coupling are our DFT code's without it, plus the changes that VASP finds in r²SCAN, since our DFT code can't add it with our PAW files that hold 4f electrons in the core."], "values": {"resistivity_300K_microohm_cm": 82, "resistivity_rise_300K_percent_per_K": 0.35, "resistivity_77K_microohm_cm": 15, "resistivity_of_8nm_wire_along_best_of_three_axes_300K_microohm_cm": 110, "current_weighted_mean_free_path_300K_nm": 3.2, "drude_lifetime_300K_fs": 8.6, "electronic_thermal_conductivity_by_wiedemann_franz_300K_W_per_m_K": 9.0, "plasma_energy_eV": 2.6, "root_mean_square_fermi_speed_1e6_m_per_s": 0.34, "states_of_both_spins_at_fermi_level_per_eV_per_atom": 0.46, "electron_phonon_coupling_lambda": 0.46, "transport_electron_phonon_coupling": 0.48, "phonon_energy_below_which_half_of_the_transport_coupling_lies_meV": 12, "phonon_energy_below_which_half_of_the_resistivity_at_77K_lies_meV": 12}, "structure": {"cell": {"a": 8.694}, "sites": [["Er", "8c", 0.25, 0.25, 0.25], ["Rh", "2a", 0, 0, 0], ["Rh", "12d", 0.25, 0, 0.5], ["Sb", "12e", 0.317, 0, 0]], "relaxed_in": "r²SCAN", "starting_structure": "a calculated one from the Open Quantum Materials Database"}, "ground_state": {"method": "r²SCAN", "program": "our DFT code", "energy_above_hull_meV_per_atom": 0, "magnetic_order_without_4f_moments": "none"}, "notes_on_the_results": {"notes": ["In μΩ cm, the resistivity is 1207 times the transport coupling, λ_tr, over the square of the plasma energy in eV, times 0.97 for how fully 300 K excites the phonons, and times 1.00 for the rest: the current favours the states that scatter least, and the bands change within kT of the Fermi level. The rise with temperature and the value at 77 K are by Ziman's formula, which at 77 K lay 10 to 80% above the full Boltzmann equation in our tests."]}, "run_times": {"this_property": ["Our DFT code, r²SCAN single point, 2 runs (17 atoms): 10 s (3×3×3 k-mesh) and 11 s (7×7×7 k-mesh) on 4 vCPUs.", "Our DFT code, r²SCAN relaxation (17 atoms, 5×5×5 k-mesh, 2 steps): 7 s on 16 vCPUs (Intel Xeon).", "Our DFT code, r²SCAN DFPT electron–phonon coupling with its ground state, Boltzmann resistivity and Eliashberg equations (17 atoms, 4×4×4 k-mesh, 2×2×2 q-mesh, 12×12×12 fine k- and q-mesh): 9.0 min on 60 vCPUs (AMD EPYC).", "Together these used 9.1 vCPU-hours."]}}